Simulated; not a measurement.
{"formula": "Cs2PtCl4", "space_group": "P4/mmm", "property": "electronic permittivity and Born charges", "method": {"name": "HSE06 perturbation theory, with the ions held, on the structure from r²SCAN+rVV10", "program": "dft", "known_error": "In our tests of HSE06 on 19 crystals without moments, the electronic permittivity was typically 2% from the measured one, and at worst 35% too low."}, "notes": ["The indices and the reflectance, at normal incidence, hold well below the gap and above the vibrations, and the polarisability is by Clausius and Mossotti's relation. A single permittivity is a mean over directions, and the single index and the reflectance follow from the mean electronic permittivity. The principal indices are listed lowest first, and the birefringence is their spread.", "Tensors have x along a and y in the plane of a and b, and a Born tensor is that of the atom at its site's listed position, with a row for each direction of the field.", "The structure's stability wasn't tested in HSE06.", "The values leave out spin–orbit coupling.", "The remaining notes are on the crystal's structure and ground state.", "In our tests on compounds of Rh, Ir, Pd, Pt or Au with oxygen or a halogen, the gap in r²SCAN+rVV10 was typically 30 to 50% narrower than HSE06's, which may itself be too wide.", "With spin–orbit coupling a gap in r²SCAN+rVV10 is usually too narrow, so it needn't be nearer the real one than the gap without."], "structure": {"cell": {"a": 7.274, "c": 4.703}, "sites": [["Cs", "2e", 0, 0.5, 0.5], ["Pt", "1a", 0, 0, 0], ["Cl", "4j", 0.2251, 0.2251, 0]], "relaxed_in": "r²SCAN+rVV10", "starting_structure": "a calculated one from the Materials Project"}, "values": {"electronic_permittivity": 2.58, "refractive_index": 1.61, "principal_refractive_indices": [1.543, 1.636, 1.636], "birefringence": 0.092, "reflectance_below_the_gap": 0.054, "electronic_polarisability_Å3_per_formula_unit": 20.5, "electronic_permittivity_tensor": [[2.68, 0, 0], [0, 2.68, 0], [0, 0, 2.38]], "born_charges_e": [{"site": "Cs", "mean": 1.3, "tensor": [[0.77, 0, 0], [0, 1.62, 0], [0, 0, 1.5]]}, {"site": "Pt", "mean": 0.65, "tensor": [[1.16, 0, 0], [0, 1.16, 0], [0, 0, -0.36]]}, {"site": "Cl", "mean": -0.81, "tensor": [[-0.89, -0.3, 0], [-0.3, -0.89, 0], [0, 0, -0.66]]}]}, "ground_state": {"method": "r²SCAN+rVV10", "program": "dft", "energy_above_hull_meV_per_atom": 45, "magnetic_order": "none"}, "notes_on_the_results": {"notes": ["The remaining notes are on the crystal's structure and ground state.", "The crystal's relaxation began in space group Cmcm with 14 atoms in the primitive cell, and ended within 0.03 Å of the higher symmetry of space group P4/mmm."]}, "run_times": {"this_property": ["HSE06 single point (7 atoms, 16 k-points): 11 s on 16 vCPUs (AMD EPYC).", "HSE06 DFPT permittivity and Born charges with their ground state (7 atoms, 16 k-points, further k-points of its own for the field's response): 34 s on 16 vCPUs (AMD EPYC).", "Together these used 12 vCPU-minutes."]}}